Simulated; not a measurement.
{"formula": "Sc4SnGeC", "space_group": "Cmcm", "property": "orbital make-up of the electronic states", "method": {"name": "r²SCAN, with Löwdin's projections of the states", "program": "our DFT code", "known_error": "In our tests on 61 crystals, our DFT code and VASP agreed within 0.05 eV on a centre and 1 point on a share nine times in ten, but another choice of orbitals often changes a share by 10 to 60% of itself, and typically moves a centre by 0.1 eV, or by 0.3 for an early metal's d and 0.7 for a metal's p."}, "notes": ["Our DFT code projects the states on free atoms' orbitals, made orthogonal by Löwdin's method, and our own script averages over energy, so counts and shares are approximate.", "A shell's centre is the mean energy of the middle 80% of its filled states, over all its element's atoms, and its marks are the means around their 10% and 90% points. Its count includes its share of the bonds, so a formally empty shell has one too.", "Energies are from the Fermi level, and states are counted down to −17 eV. A shell may have gaps between its marks, so its centre is a mean and needn't be a level. Weight in a distant band can pull a mark far out, and the centre too.", "Densities of states are of both spins, and are converged to about 5%, except beside narrow peaks and in dips. Those at the Fermi level are averaged over about 0.1 eV, so beside a steep edge they take in its tail.", "The rest of the states lies in shells that aren't named, such as most elements' outer s, or in no orbital, as between the atoms. Most metals' empty p shells aren't projected on, so their neighbours' counts and shares take in part of that weight.", "The d shell of Sc is wide enough to take in part of the neighbours' states, so its weight in the filled states and at the Fermi level can be too high.", "These states are calculated without spin–orbit coupling, which would split Sn 5p."], "structure": {"cell": {"a": 6.208, "b": 14.576, "c": 6.214}, "sites": [["Sc", "4c", 0, 0.087, 0.25], ["Sc", "4c", 0, 0.4052, 0.25], ["Sc", "8d", 0.25, 0.25, 0], ["Sn", "4c", 0, 0.6054, 0.25], ["Ge", "4c", 0, 0.8876, 0.25], ["C", "4c", 0, 0.2477, 0.25]], "relaxed_in": "r²SCAN", "starting_structure": "a calculated one from the Alexandria database"}, "values": {"filled_shells": {"Sc 3d": {"electrons_per_atom": 1.7, "centre_eV": -2.39, "lower_mark_eV": null, "upper_mark_eV": -1.0}, "Sn 5s": {"electrons_per_atom": 1.4, "centre_eV": -7.73, "lower_mark_eV": -8.2, "upper_mark_eV": -6.1}, "Sn 5p": {"electrons_per_atom": 3.4, "centre_eV": -2.24, "lower_mark_eV": -3.9, "upper_mark_eV": -1.2}, "Ge 4s": {"electrons_per_atom": 1.5, "centre_eV": -8.41, "lower_mark_eV": -8.8, "upper_mark_eV": -6.8}, "Ge 4p": {"electrons_per_atom": 3.5, "centre_eV": -2.12, "lower_mark_eV": -3.8, "upper_mark_eV": -1.2}, "C 2p": {"electrons_per_atom": 3.5, "centre_eV": -2.95, "lower_mark_eV": -4.2, "upper_mark_eV": -1.8}}, "states_at_the_fermi_level_per_eV_per_atom": 0.074, "mean_states_per_eV_per_atom_in_ranges_from_the_fermi_level": {"−1.5 to 0 eV": 0.33, "−0.3 to 0 eV": 0.044, "0 to 0.3 eV": 0.35, "0 to 1.5 eV": 0.73}, "shares_at_the_fermi_level_percent": {"Sc 3d": 80, "Ge 4p": 7, "Sn 5p": 6, "C 2p": 2, "the rest": 5}, "states_at_the_fermi_level_per_eV_per_atom_of_its_element": {"Sc 3d": 0.1, "Sn 5s": 0.002, "Sn 5p": 0.033, "Ge 4s": 0.002, "Ge 4p": 0.035, "C 2p": 0.009}}, "ground_state": {"method": "r²SCAN", "program": "our DFT code", "energy_above_hull_meV_per_atom": 40, "magnetic_order": "none"}, "notes_on_the_results": {"notes": ["Part of Sc 3d lies far down, among the s bands, which pull its lower mark down to −6.7 eV, so that isn't given as a value.", "Within 1.5 eV of the Fermi level the density of states, per eV and atom and averaged over about 0.1 eV, is highest (1.69) at the upper end of that range. Within 1.5 eV of the Fermi level it is lowest (0.040) at −0.15 eV."]}, "run_times": {"this_property": ["Our DFT code, r²SCAN single point with density of states (14 atoms, 6×6×6 k-mesh, 1,584-point k-mesh for the density of states): 48 s on 16 vCPUs (AMD EPYC)."]}}